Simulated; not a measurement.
{"formula": "Hf3Bi", "space_group": "Cmcm", "property": "plasma frequency and Fermi velocity", "method": {"name": "r²SCAN", "program": "The DFT code and BoltzTraP2 26.3.1", "known_error": "In our tests on 28 metals, its plasma frequencies missed the measured ones by 13% in the median and were mostly too high, most of all in the magnets Fe and FeSn, at 1.7 and 2.6 times the measured."}, "notes": ["BoltzTraP2 interpolated the bands from 1282 irreducible k-points. The sums over the Fermi surface are at 300 K, without spin–orbit coupling. The plasma frequency is Drude's, unscreened. All electrons are taken to have one mean free path λ, which isn't calculated. Correlations that make electrons heavier are left out."], "values": {"plasma_frequency_eV": 3.18, "rms_fermi_velocity_1e5_m_per_s": 3.24, "resistivity_times_mean_free_path_1e-16_ohm_m2": 16.8, "lowest_plasma_frequency_eV": 3.01, "highest_plasma_frequency_eV": 3.37, "resistivity_times_mean_free_path_along_best_axis_1e-16_ohm_m2": 15.1, "resistivity_times_mean_free_path_along_worst_axis_1e-16_ohm_m2": 18.4}, "structure": {"cell": {"a": 9.16, "b": 9.818, "c": 4.089}, "sites": [["Hf", "4c", 0, 0.1109, 0.25], ["Hf", "8g", 0.245, 0.3793, 0.25], ["Bi", "4c", 0, 0.6544, 0.25]], "relaxed_in": "r²SCAN", "starting_structure": "a calculated one from the Alexandria database"}, "ground_state": {"method": "r²SCAN", "program": "dft", "energy_above_hull_meV_per_atom": 21, "magnetic_order": "none"}, "notes_on_the_results": {"notes": ["The plasma frequency is 3.37 eV along c, 3.15 along a and 3.01 along b, with a root mean square of 3.18. On their own k-mesh, these sums have 0.84 states per eV and atom at the Fermi level.", "The resistivity times λ is 15.1 × 10⁻¹⁶ Ω m² along c, 17.2 along a and 18.4 along b, with a harmonic mean of 16.8.", "The remaining notes are on the crystal's structure and ground state.", "Another structure of this formula, one built by analogy with a form of Zr₃Bi, in space group I-4, lies 15 meV per atom below the crystal."]}, "run_times": {"this_property": ["r²SCAN single point with band energies (8 atoms, 252 k-points, bands at 81 k-points): 54 s on 4 vCPUs (Intel Xeon).", "r²SCAN single point with band energies, 6 runs (8 atoms, 252 k-points): from 9 s (bands at 186 k-points) to 29 s (bands at 488 k-points) on 16 vCPUs, summing to 97 s.", "BoltzTraP2, band interpolation and Boltzmann transport, 4 runs (8 atoms): from 3 s (6 bands, 81 irreducible k-points) to 8 s (7 bands, 1,282 irreducible k-points) on 4 vCPUs (Intel Xeon), summing to 17 s.", "Together these used 31 vCPU-minutes."]}}